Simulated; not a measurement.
{"series": "Core levels of the products of the adsorption of HCOOH on the metals, nitrides and oxides that meet in selective deposition", "what_changes": "the surface", "about": "These values are gathered from the members' own records, and the series may have further members that aren't given here. A pair of members is compared in the methods that have both. The methods disagree on it if two put it in opposite orders, each by more than any stated margin, and it's otherwise too close to tell if one is within that margin. Signs are counted likewise. A percentage is null where the mean size is within the margin. Agreement between methods doesn't show that they're right.", "quantities": [{"quantity": "O 1s binding energy from the Fermi level, in eV", "methods_and_checks": ["Plane-wave PAW DFT in VASP 6.6.1, as the difference of total energies with and without a core hole, corrected on a surface for the hole's periodic images. Each functional takes the same structure, which r²SCAN+rVV10 in our DFT code relaxed, mostly from a learned potential's proposal. Each element's binding energies are tied to one measured line, so the functionals' agreement on their size shows little, and it's their changes between members that test them. The runs have a frozen core, and on our test molecules r²SCAN's 2p shifts of Al, Si, P and S were on average 6 to 7% larger than all-electron PySCF's, by up to 0.6 eV, and some metals' were off by as large a share or more. A small shift whose initial- and final-state parts nearly cancel can be off by a larger one. A member with unlike atoms of an element gives the sort that its note names. Unless the quantity names an element, that atom can be of another element from one member to the next, as the one that binds comes first. Outside metals each face has its own zero, its vacuum level, so a change of binding energy between faces includes that of their potentials, and spectra wouldn't show it as it stands. Members can differ in their site and coverage, and their own records have the known errors."], "members": [{"member": "bare Ru(0001)", "note": "1s of O in CHO2, bonded to C, and to Ru of the surface", "r²SCAN": 531.06, "RPBE": 531.06, "PBEsol": 531.19}, {"member": "Mo(110), with half a layer of O in threefold hollows (2×1)", "note": "1s of O in CHO2, bonded to C, and to 2 Mo of the surface", "r²SCAN": 532.14, "RPBE": 532.05, "PBEsol": 532.19}, {"member": "bare TiN(100)", "note": "1s of O in CHO2, bonded to C, and to Ti of the surface; its sort is unchecked against measurements", "r²SCAN": 532.24, "RPBE": 532.07, "PBEsol": 532.18}], "agreement": {"margin": 0.1, "all methods": {"on_each_member's_sign": {"agree": 3, "disagree": 0}, "on_each_pair's_order": {"agree": 2, "disagree": 0, "too_close_to_tell": 1}}, "RPBE against r²SCAN": {"on_each_member's_sign": {"agree": 3, "disagree": 0}, "on_each_pair's_order": {"agree": 2, "disagree": 0, "too_close_to_tell": 1}, "mean_difference": -0.0867, "mean_absolute_difference_as_percent_of_the_mean_size": 0.0, "mean_absolute_difference_in_changes_between_members_as_percent_of_their_mean_size": 14.4}, "PBEsol against r²SCAN": {"on_each_member's_sign": {"agree": 3, "disagree": 0}, "on_each_pair's_order": {"agree": 2, "disagree": 0, "too_close_to_tell": 1}, "mean_difference": 0.04, "mean_absolute_difference_as_percent_of_the_mean_size": 0.0, "mean_absolute_difference_in_changes_between_members_as_percent_of_their_mean_size": 16.1}}}, {"quantity": "shift from free HCOOH's O bonded to C, in eV", "methods_and_checks": ["Plane-wave PAW DFT in VASP 6.6.1, as the difference of total energies with and without a core hole, corrected on a surface for the hole's periodic images. Each functional takes the same structure, which r²SCAN+rVV10 in our DFT code relaxed, mostly from a learned potential's proposal. Each element's binding energies are tied to one measured line, so the functionals' agreement on their size shows little, and it's their changes between members that test them. The runs have a frozen core, and on our test molecules r²SCAN's 2p shifts of Al, Si, P and S were on average 6 to 7% larger than all-electron PySCF's, by up to 0.6 eV, and some metals' were off by as large a share or more. A small shift whose initial- and final-state parts nearly cancel can be off by a larger one. A member with unlike atoms of an element gives the sort that its note names. Unless the quantity names an element, that atom can be of another element from one member to the next, as the one that binds comes first. Outside metals each face has its own zero, its vacuum level, so a change of binding energy between faces includes that of their potentials, and spectra wouldn't show it as it stands. Members can differ in their site and coverage, and their own records have the known errors."], "members": [{"member": "bare Ru(0001)", "note": "1s of O in CHO2, bonded to C, and to Ru of the surface; counted from free HCOOH's O bonded to C", "r²SCAN": -2.77, "RPBE": -2.87, "PBEsol": -2.59}, {"member": "Mo(110), with half a layer of O in threefold hollows (2×1)", "note": "1s of O in CHO2, bonded to C, and to 2 Mo of the surface; counted from free HCOOH's O bonded to C", "r²SCAN": -1.64, "RPBE": -1.85, "PBEsol": -1.62}, {"member": "bare TiN(100)", "note": "1s of O in CHO2, bonded to C, and to Ti of the surface; counted from free HCOOH's O bonded to C; its sort is unchecked against measurements", "r²SCAN": -3.94, "RPBE": -4.1, "PBEsol": -3.87}, {"member": "Si(100)-(2×1), with one H on each dimer atom", "note": "1s of O in CH3O2, bonded to C, and to Si of the surface; counted from free HCOOH's O bonded to C", "HSE06": -2.44, "PBEsol": -2.44}, {"member": "hydroxylated monoclinic HfO₂(-111), with 2.3 terminal OH and 2.3 bridging OH per nm²", "note": "1s of O in CHO2, bonded to C, and to Hf of the surface; counted from free HCOOH's O bonded to C; its sort is unchecked against measurements", "r²SCAN": -1.39, "HSE06": -1.41, "PBEsol": -1.46}, {"member": "amorphous SiO₂ with 4.1 Si–CH₃ per nm²", "note": "1s of O in CH2O2, bonded to C, and to Si of the surface; counted from free HCOOH's O bonded to C; its sort is unchecked against measurements", "PBEsol": -1.53}, {"member": "α-cristobalite SiO₂(101) with 2.4 OSiMe₃ and 2.4 OH per nm²", "note": "1s of O in CH2O2, bonded to C, and to Si of the surface; counted from free HCOOH's O bonded to C; its sort is unchecked against measurements", "HSE06": -1.89, "PBEsol": -1.9}]}, {"quantity": "C 1s binding energy from the Fermi level, in eV", "methods_and_checks": ["Plane-wave PAW DFT in VASP 6.6.1, as the difference of total energies with and without a core hole, corrected on a surface for the hole's periodic images. Each functional takes the same structure, which r²SCAN+rVV10 in our DFT code relaxed, mostly from a learned potential's proposal. Each element's binding energies are tied to one measured line, so the functionals' agreement on their size shows little, and it's their changes between members that test them. The runs have a frozen core, and on our test molecules r²SCAN's 2p shifts of Al, Si, P and S were on average 6 to 7% larger than all-electron PySCF's, by up to 0.6 eV, and some metals' were off by as large a share or more. A small shift whose initial- and final-state parts nearly cancel can be off by a larger one. A member with unlike atoms of an element gives the sort that its note names. Unless the quantity names an element, that atom can be of another element from one member to the next, as the one that binds comes first. Outside metals each face has its own zero, its vacuum level, so a change of binding energy between faces includes that of their potentials, and spectra wouldn't show it as it stands. Members can differ in their site and coverage, and their own records have the known errors."], "members": [{"member": "bare Ru(0001)", "note": "1s of C in CHO2, bonded to 2 O, and to Ru of the surface", "r²SCAN": 286.68, "RPBE": 286.56, "PBEsol": 286.74}, {"member": "Mo(110), with half a layer of O in threefold hollows (2×1)", "note": "1s of C in CHO2, bonded to H and 2 O", "r²SCAN": 287.06, "RPBE": 286.83, "PBEsol": 286.91}, {"member": "bare TiN(100)", "note": "1s of C in CHO2, bonded to H and 2 O; its sort is unchecked against measurements", "r²SCAN": 287.52, "RPBE": 287.3, "PBEsol": 287.39}], "agreement": {"margin": 0.1, "all methods": {"on_each_member's_sign": {"agree": 3, "disagree": 0}, "on_each_pair's_order": {"agree": 3, "disagree": 0}}, "RPBE against r²SCAN": {"on_each_member's_sign": {"agree": 3, "disagree": 0}, "on_each_pair's_order": {"agree": 3, "disagree": 0}, "mean_difference": -0.19, "mean_absolute_difference_as_percent_of_the_mean_size": 0.1, "mean_absolute_difference_in_changes_between_members_as_percent_of_their_mean_size": 13.1}, "PBEsol against r²SCAN": {"on_each_member's_sign": {"agree": 3, "disagree": 0}, "on_each_pair's_order": {"agree": 3, "disagree": 0}, "mean_difference": -0.0733, "mean_absolute_difference_as_percent_of_the_mean_size": 0.0, "mean_absolute_difference_in_changes_between_members_as_percent_of_their_mean_size": 25.0}}}, {"quantity": "shift from free HCOOH's C bonded to H and 2 O, in eV", "methods_and_checks": ["Plane-wave PAW DFT in VASP 6.6.1, as the difference of total energies with and without a core hole, corrected on a surface for the hole's periodic images. Each functional takes the same structure, which r²SCAN+rVV10 in our DFT code relaxed, mostly from a learned potential's proposal. Each element's binding energies are tied to one measured line, so the functionals' agreement on their size shows little, and it's their changes between members that test them. The runs have a frozen core, and on our test molecules r²SCAN's 2p shifts of Al, Si, P and S were on average 6 to 7% larger than all-electron PySCF's, by up to 0.6 eV, and some metals' were off by as large a share or more. A small shift whose initial- and final-state parts nearly cancel can be off by a larger one. A member with unlike atoms of an element gives the sort that its note names. Unless the quantity names an element, that atom can be of another element from one member to the next, as the one that binds comes first. Outside metals each face has its own zero, its vacuum level, so a change of binding energy between faces includes that of their potentials, and spectra wouldn't show it as it stands. Members can differ in their site and coverage, and their own records have the known errors."], "members": [{"member": "bare Ru(0001)", "note": "1s of C in CHO2, bonded to 2 O, and to Ru of the surface; counted from free HCOOH's C bonded to H and 2 O", "r²SCAN": -4.0, "RPBE": -4.0, "PBEsol": -3.67}, {"member": "Mo(110), with half a layer of O in threefold hollows (2×1)", "note": "1s of C in CHO2, bonded to H and 2 O; counted from free HCOOH's C bonded to H and 2 O", "r²SCAN": -3.58, "RPBE": -3.7, "PBEsol": -3.52}, {"member": "bare TiN(100)", "note": "1s of C in CHO2, bonded to H and 2 O; counted from free HCOOH's C bonded to H and 2 O; its sort is unchecked against measurements", "r²SCAN": -5.5, "RPBE": -5.51, "PBEsol": -5.29}, {"member": "Si(100)-(2×1), with one H on each dimer atom", "note": "1s of C in CH3O2, bonded to 2 H and 2 O; counted from free HCOOH's C bonded to H and 2 O", "r²SCAN": -3.13, "HSE06": -3.28, "PBEsol": -3.14}, {"member": "hydroxylated monoclinic HfO₂(-111), with 2.3 terminal OH and 2.3 bridging OH per nm²", "note": "1s of C in CHO2, bonded to H and 2 O; counted from free HCOOH's C bonded to H and 2 O; its own record has a doubt; its sort is unchecked against measurements. Its energy was slow to settle, probably as electrons drifted into a level that the hole pulls down, so every functional's value may include some or all of that transfer.", "r²SCAN": -1.8, "HSE06": -1.66, "PBEsol": -1.91}, {"member": "amorphous SiO₂ with 4.1 Si–CH₃ per nm²", "note": "1s of C in CH2O2, bonded to H and 2 O, and to C of the surface; counted from free HCOOH's C bonded to H and 2 O; its sort is unchecked against measurements", "r²SCAN": -2.47, "HSE06": -2.58, "PBEsol": -2.43}, {"member": "α-cristobalite SiO₂(101) with 2.4 OSiMe₃ and 2.4 OH per nm²", "note": "1s of C in CH2O2, bonded to H and 2 O, and to C of the surface; counted from free HCOOH's C bonded to H and 2 O; its sort is unchecked against measurements", "r²SCAN": -2.81, "HSE06": -2.93, "PBEsol": -2.76}], "agreement": {"margin": 0.1, "all methods": {"on_each_member's_sign": {"agree": 7, "disagree": 0}, "on_each_pair's_order": {"agree": 21, "disagree": 0}}, "PBEsol against r²SCAN": {"on_each_member's_sign": {"agree": 7, "disagree": 0}, "on_each_pair's_order": {"agree": 21, "disagree": 0}, "mean_difference": 0.0814, "mean_absolute_difference_as_percent_of_the_mean_size": 3.5, "mean_absolute_difference_in_changes_between_members_as_percent_of_their_mean_size": 11.9}, "HSE06 against r²SCAN": {"on_each_member's_sign": {"agree": 4, "disagree": 0}, "on_each_pair's_order": {"agree": 6, "disagree": 0}, "mean_difference": -0.06, "mean_absolute_difference_as_percent_of_the_mean_size": 5.1, "mean_absolute_difference_in_changes_between_members_as_percent_of_their_mean_size": 20.3}, "RPBE against r²SCAN": {"on_each_member's_sign": {"agree": 3, "disagree": 0}, "on_each_pair's_order": {"agree": 3, "disagree": 0}, "mean_difference": -0.0433, "mean_absolute_difference_as_percent_of_the_mean_size": 1.0, "mean_absolute_difference_in_changes_between_members_as_percent_of_their_mean_size": 6.3}}}, {"quantity": "shift from free HCOOH's O bonded to H and C, in eV", "methods_and_checks": ["Plane-wave PAW DFT in VASP 6.6.1, as the difference of total energies with and without a core hole, corrected on a surface for the hole's periodic images. Each functional takes the same structure, which r²SCAN+rVV10 in our DFT code relaxed, mostly from a learned potential's proposal. Each element's binding energies are tied to one measured line, so the functionals' agreement on their size shows little, and it's their changes between members that test them. The runs have a frozen core, and on our test molecules r²SCAN's 2p shifts of Al, Si, P and S were on average 6 to 7% larger than all-electron PySCF's, by up to 0.6 eV, and some metals' were off by as large a share or more. A small shift whose initial- and final-state parts nearly cancel can be off by a larger one. A member with unlike atoms of an element gives the sort that its note names. Unless the quantity names an element, that atom can be of another element from one member to the next, as the one that binds comes first. Outside metals each face has its own zero, its vacuum level, so a change of binding energy between faces includes that of their potentials, and spectra wouldn't show it as it stands. Members can differ in their site and coverage, and their own records have the known errors."], "members": [{"member": "bare Ru(0001)", "note": "1s of O in CHO2, bonded to H and C; counted from free HCOOH's O bonded to H and C", "r²SCAN": -2.49, "RPBE": -2.6, "PBEsol": -2.4}, {"member": "Si(100)-(2×1), with one H on each dimer atom", "note": "1s of O in CH3O2, bonded to H and C; counted from free HCOOH's O bonded to H and C", "r²SCAN": -3.13, "HSE06": -3.16, "PBEsol": -3.19}, {"member": "amorphous SiO₂ with 4.1 Si–CH₃ per nm²", "note": "1s of O in CH2O2, bonded to H and C; counted from free HCOOH's O bonded to H and C; its sort is unchecked against measurements", "r²SCAN": -2.56, "HSE06": -2.58, "PBEsol": -2.62}, {"member": "α-cristobalite SiO₂(101) with 2.4 OSiMe₃ and 2.4 OH per nm²", "note": "1s of O in CH2O2, bonded to H and C; counted from free HCOOH's O bonded to H and C; its sort is unchecked against measurements", "r²SCAN": -3.1, "HSE06": -3.1, "PBEsol": -3.13}], "agreement": {"margin": 0.1, "all methods": {"on_each_member's_sign": {"agree": 4, "disagree": 0}, "on_each_pair's_order": {"agree": 4, "disagree": 0, "too_close_to_tell": 2}}, "PBEsol against r²SCAN": {"on_each_member's_sign": {"agree": 4, "disagree": 0}, "on_each_pair's_order": {"agree": 4, "disagree": 0, "too_close_to_tell": 2}, "mean_difference": -0.015, "mean_absolute_difference_as_percent_of_the_mean_size": 2.1, "mean_absolute_difference_in_changes_between_members_as_percent_of_their_mean_size": 19.5}, "HSE06 against r²SCAN": {"on_each_member's_sign": {"agree": 3, "disagree": 0}, "on_each_pair's_order": {"agree": 2, "disagree": 0, "too_close_to_tell": 1}, "mean_difference": -0.0167, "mean_absolute_difference_as_percent_of_the_mean_size": 0.6, "mean_absolute_difference_in_changes_between_members_as_percent_of_their_mean_size": 5.3}}}, {"quantity": "shift from the substrate's own line, of a surface atom that the species has changed, in eV", "methods_and_checks": ["Plane-wave PAW DFT in VASP 6.6.1, as the difference of total energies with and without a core hole, corrected on a surface for the hole's periodic images. Each functional takes the same structure, which r²SCAN+rVV10 in our DFT code relaxed, mostly from a learned potential's proposal. Each element's binding energies are tied to one measured line, so the functionals' agreement on their size shows little, and it's their changes between members that test them. The runs have a frozen core, and on our test molecules r²SCAN's 2p shifts of Al, Si, P and S were on average 6 to 7% larger than all-electron PySCF's, by up to 0.6 eV, and some metals' were off by as large a share or more. A small shift whose initial- and final-state parts nearly cancel can be off by a larger one. A member with unlike atoms of an element gives the sort that its note names. Unless the quantity names an element, that atom can be of another element from one member to the next, as the one that binds comes first. Outside metals each face has its own zero, its vacuum level, so a change of binding energy between faces includes that of their potentials, and spectra wouldn't show it as it stands. Members can differ in their site and coverage, and their own records have the known errors."], "members": [{"member": "bare Ru(0001)", "note": "3d5/2 of surface Ru bonded to H and 9 Ru, and to C of the species", "r²SCAN": -0.16, "RPBE": -0.15, "PBEsol": -0.16}, {"member": "Mo(110), with half a layer of O in threefold hollows (2×1)", "note": "3d5/2 of surface Mo bonded to O and 10 Mo, and to O of the species", "r²SCAN": 0.39, "RPBE": 0.34, "PBEsol": 0.34}, {"member": "bare TiN(100)", "note": "2p3/2 of surface Ti bonded to 5 N, and to O of the species; its sort is unchecked against measurements", "r²SCAN": 0.25, "RPBE": 0.21, "PBEsol": 0.2}, {"member": "Si(100)-(2×1), with one H on each dimer atom", "note": "2p3/2 of surface Si bonded to 3 Si, and to O of the species", "r²SCAN": 0.88, "HSE06": 0.89, "PBEsol": 0.79}, {"member": "hydroxylated monoclinic HfO₂(-111), with 2.3 terminal OH and 2.3 bridging OH per nm²", "note": "4f7/2 of surface Hf bonded to 6 O, and to O of the species; its sort is unchecked against measurements", "r²SCAN": 0.16, "HSE06": 0.17, "PBEsol": 0.15}, {"member": "amorphous SiO₂ with 4.1 Si–CH₃ per nm²", "note": "2p3/2 of surface Si bonded to 3 O, and to O of the species; its sort is unchecked against measurements", "r²SCAN": -0.09, "HSE06": -0.07, "PBEsol": -0.09}, {"member": "α-cristobalite SiO₂(101) with 2.4 OSiMe₃ and 2.4 OH per nm²", "note": "2p3/2 of surface Si bonded to O and 2 C, and to O of the species; its sort is unchecked against measurements", "r²SCAN": -1.29, "HSE06": -1.29, "PBEsol": -1.15}], "agreement": {"margin": 0.1, "all methods": {"on_each_member's_sign": {"agree": 6, "disagree": 0, "too_close_to_tell": 1}, "on_each_pair's_order": {"agree": 19, "disagree": 0, "too_close_to_tell": 2}}, "PBEsol against r²SCAN": {"on_each_member's_sign": {"agree": 6, "disagree": 0, "too_close_to_tell": 1}, "on_each_pair's_order": {"agree": 19, "disagree": 0, "too_close_to_tell": 2}, "mean_difference": -0.00857, "mean_absolute_difference_as_percent_of_the_mean_size": 10.6, "mean_absolute_difference_in_changes_between_members_as_percent_of_their_mean_size": 10.6}, "HSE06 against r²SCAN": {"on_each_member's_sign": {"agree": 3, "disagree": 0, "too_close_to_tell": 1}, "on_each_pair's_order": {"agree": 6, "disagree": 0}, "mean_difference": 0.01, "mean_absolute_difference_as_percent_of_the_mean_size": 1.7, "mean_absolute_difference_in_changes_between_members_as_percent_of_their_mean_size": 0.9}, "RPBE against r²SCAN": {"on_each_member's_sign": {"agree": 3, "disagree": 0}, "on_each_pair's_order": {"agree": 3, "disagree": 0}, "mean_difference": -0.0267, "mean_absolute_difference_as_percent_of_the_mean_size": 12.5, "mean_absolute_difference_in_changes_between_members_as_percent_of_their_mean_size": 10.9}}}, {"quantity": "O 1s binding energy from the clean face's vacuum level, in eV", "methods_and_checks": ["Plane-wave PAW DFT in VASP 6.6.1, as the difference of total energies with and without a core hole, corrected on a surface for the hole's periodic images. Each functional takes the same structure, which r²SCAN+rVV10 in our DFT code relaxed, mostly from a learned potential's proposal. Each element's binding energies are tied to one measured line, so the functionals' agreement on their size shows little, and it's their changes between members that test them. The runs have a frozen core, and on our test molecules r²SCAN's 2p shifts of Al, Si, P and S were on average 6 to 7% larger than all-electron PySCF's, by up to 0.6 eV, and some metals' were off by as large a share or more. A small shift whose initial- and final-state parts nearly cancel can be off by a larger one. A member with unlike atoms of an element gives the sort that its note names. Unless the quantity names an element, that atom can be of another element from one member to the next, as the one that binds comes first. Outside metals each face has its own zero, its vacuum level, so a change of binding energy between faces includes that of their potentials, and spectra wouldn't show it as it stands. Members can differ in their site and coverage, and their own records have the known errors."], "members": [{"member": "Si(100)-(2×1), with one H on each dimer atom", "note": "1s of O in CH3O2, bonded to C, and to Si of the surface", "r²SCAN": 536.49, "HSE06": 536.43, "PBEsol": 536.53}, {"member": "hydroxylated monoclinic HfO₂(-111), with 2.3 terminal OH and 2.3 bridging OH per nm²", "note": "1s of O in CHO2, bonded to C, and to Hf of the surface; its sort is unchecked against measurements", "r²SCAN": 537.49, "HSE06": 537.46, "PBEsol": 537.5}, {"member": "amorphous SiO₂ with 4.1 Si–CH₃ per nm²", "note": "1s of O in CH2O2, bonded to C, and to Si of the surface; its sort is unchecked against measurements", "r²SCAN": 537.4, "HSE06": 537.4, "PBEsol": 537.44}, {"member": "α-cristobalite SiO₂(101) with 2.4 OSiMe₃ and 2.4 OH per nm²", "note": "1s of O in CH2O2, bonded to C, and to Si of the surface; its sort is unchecked against measurements", "r²SCAN": 537.01, "HSE06": 536.98, "PBEsol": 537.06}], "agreement": {"margin": 0.1, "all methods": {"on_each_member's_sign": {"agree": 4, "disagree": 0}, "on_each_pair's_order": {"agree": 5, "disagree": 0, "too_close_to_tell": 1}}, "HSE06 against r²SCAN": {"on_each_member's_sign": {"agree": 4, "disagree": 0}, "on_each_pair's_order": {"agree": 5, "disagree": 0, "too_close_to_tell": 1}, "mean_difference": -0.03, "mean_absolute_difference_as_percent_of_the_mean_size": 0.0, "mean_absolute_difference_in_changes_between_members_as_percent_of_their_mean_size": 5.3}, "PBEsol against r²SCAN": {"on_each_member's_sign": {"agree": 4, "disagree": 0}, "on_each_pair's_order": {"agree": 5, "disagree": 0, "too_close_to_tell": 1}, "mean_difference": 0.035, "mean_absolute_difference_as_percent_of_the_mean_size": 0.0, "mean_absolute_difference_in_changes_between_members_as_percent_of_their_mean_size": 3.5}}}, {"quantity": "C 1s binding energy from the clean face's vacuum level, in eV", "methods_and_checks": ["Plane-wave PAW DFT in VASP 6.6.1, as the difference of total energies with and without a core hole, corrected on a surface for the hole's periodic images. Each functional takes the same structure, which r²SCAN+rVV10 in our DFT code relaxed, mostly from a learned potential's proposal. Each element's binding energies are tied to one measured line, so the functionals' agreement on their size shows little, and it's their changes between members that test them. The runs have a frozen core, and on our test molecules r²SCAN's 2p shifts of Al, Si, P and S were on average 6 to 7% larger than all-electron PySCF's, by up to 0.6 eV, and some metals' were off by as large a share or more. A small shift whose initial- and final-state parts nearly cancel can be off by a larger one. A member with unlike atoms of an element gives the sort that its note names. Unless the quantity names an element, that atom can be of another element from one member to the next, as the one that binds comes first. Outside metals each face has its own zero, its vacuum level, so a change of binding energy between faces includes that of their potentials, and spectra wouldn't show it as it stands. Members can differ in their site and coverage, and their own records have the known errors."], "members": [{"member": "Si(100)-(2×1), with one H on each dimer atom", "note": "1s of C in CH3O2, bonded to 2 H and 2 O", "r²SCAN": 292.6, "HSE06": 292.64, "PBEsol": 292.45}, {"member": "hydroxylated monoclinic HfO₂(-111), with 2.3 terminal OH and 2.3 bridging OH per nm²", "note": "1s of C in CHO2, bonded to H and 2 O; its own record has a doubt; its sort is unchecked against measurements. Its energy was slow to settle, probably as electrons drifted into a level that the hole pulls down, so every functional's value may include some or all of that transfer.", "r²SCAN": 293.92, "HSE06": 294.25, "PBEsol": 293.68}, {"member": "amorphous SiO₂ with 4.1 Si–CH₃ per nm²", "note": "1s of C in CH2O2, bonded to H and 2 O, and to C of the surface; its sort is unchecked against measurements", "r²SCAN": 293.25, "HSE06": 293.33, "PBEsol": 293.16}, {"member": "α-cristobalite SiO₂(101) with 2.4 OSiMe₃ and 2.4 OH per nm²", "note": "1s of C in CH2O2, bonded to H and 2 O, and to C of the surface; its sort is unchecked against measurements", "r²SCAN": 292.91, "HSE06": 292.99, "PBEsol": 292.83}], "agreement": {"margin": 0.1, "all methods": {"on_each_member's_sign": {"agree": 4, "disagree": 0}, "on_each_pair's_order": {"agree": 6, "disagree": 0}}, "HSE06 against r²SCAN": {"on_each_member's_sign": {"agree": 4, "disagree": 0}, "on_each_pair's_order": {"agree": 6, "disagree": 0}, "mean_difference": 0.132, "mean_absolute_difference_as_percent_of_the_mean_size": 0.0, "mean_absolute_difference_in_changes_between_members_as_percent_of_their_mean_size": 20.2}, "PBEsol against r²SCAN": {"on_each_member's_sign": {"agree": 4, "disagree": 0}, "on_each_pair's_order": {"agree": 6, "disagree": 0}, "mean_difference": -0.14, "mean_absolute_difference_as_percent_of_the_mean_size": 0.0, "mean_absolute_difference_in_changes_between_members_as_percent_of_their_mean_size": 12.6}}}]}